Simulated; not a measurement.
{"formula": "Na2PbVCl6", "space_group": "R3", "property": "electric field gradients and quadrupole couplings", "method": {"name": "r²SCAN+U+rVV10 (U = 1 eV on V)", "program": "dft", "known_error": "In our tests on 74 crystals, none a known magnet or with a U, 83 quadrupole couplings lay typically 10% from the measured ones, but small ones can be far off, and in four salts with nearly degenerate d orbitals Fe's Mössbauer splittings were mostly 1.6 to 3 times too large."}, "notes": ["The gradients are for atoms at rest. Vzz is the tensor's principal value of largest size. A coupling is the size of eQVzz/h, for the isotope's tabulated quadrupole moment Q (Stone, IAEA, INDC(NDS)-0833, 2021). A site's number counts its element's sites in the structure's order.", "Spin–orbit coupling is left out, which can move the gradients at and beside Pb. In our tests it moved some heavy elements' by next to nothing, and Bi's in Bi₂Se₃ by over half.", "We haven't compared a gradient at Pb with measurement, so the known error doesn't cover it.", "The gradients are those of the magnetic state, whose order, uneven filling of the orbitals or slight distortion can give a site a gradient or an asymmetry that the structure's symmetry forbids. Where it makes a site's atoms differ, the largest is given. An NQR line leaves out the hyperfine field of that order, which would split it.", "The remaining notes are on the crystal's structure and ground state.", "In our tests on five chlorides and bromides, the gap in r²SCAN with a U was up to 1.5 eV too narrow.", "With spin–orbit coupling a gap in r²SCAN+U+rVV10 is usually too narrow, so it needn't be nearer the real one than the gap without.", "r²SCAN+U+rVV10 can choose the wrong magnetic order, or give one to a crystal that really has none."], "caution": "The crystal's structure or ground state is in some doubt; see the notes after the results.", "values": {"sites": {"Na1": {"Vzz_1e21_V_per_m2": 0.42, "asymmetry": 0.0, "isotope": "23Na", "quadrupole_coupling_size_MHz": 1.05, "highest_NQR_line_MHz": 0.524}, "Na2": {"Vzz_1e21_V_per_m2": 0.093, "asymmetry": 0.0, "isotope": "23Na", "quadrupole_coupling_size_MHz": 0.234, "highest_NQR_line_MHz": 0.117}, "Pb": {"Vzz_1e21_V_per_m2": 1.82, "asymmetry": 0.0}, "V": {"Vzz_1e21_V_per_m2": -0.036, "asymmetry": 0.0, "isotope": "51V", "quadrupole_coupling_size_MHz": 0.046, "highest_NQR_line_MHz": 0.01}, "Cl1": {"Vzz_1e21_V_per_m2": 7.54, "asymmetry": 0.43, "Vzz_axis": "at 15° to its shortest bond (to V)", "isotope": "35Cl", "quadrupole_coupling_size_MHz": 14.9, "highest_NQR_line_MHz": 7.68}, "Cl2": {"Vzz_1e21_V_per_m2": 6.95, "asymmetry": 0.37, "Vzz_axis": "at 24° to its shortest bond (to V)", "isotope": "35Cl", "quadrupole_coupling_size_MHz": 13.7, "highest_NQR_line_MHz": 7.02}}}, "structure": {"cell": {"a": 6.842, "c": 18.42}, "sites": [["Na", "3a", 0, 0, 0], ["Na", "3a", 0, 0, 0.489], ["Pb", "3a", 0, 0, 0.1953], ["V", "3a", 0, 0, 0.6862], ["Cl", "9b", 0.0125, 0.3668, 0.4257], ["Cl", "9b", 0.0408, 0.6583, 0.268]], "relaxed_in": "r²SCAN+U+rVV10 (U = 1 eV on V)", "starting_structure": "a calculated one from the Alexandria database"}, "ground_state": {"method": "r²SCAN+U+rVV10", "program": "dft", "energy_above_hull_meV_per_atom": 51, "magnetic_order": "ferromagnetic", "kind_of_order_is_decided_in_this_method": false}, "notes_on_the_results": {"notes": ["By Löwdin's projections, Cl1's p orbital along the axis of Vzz holds 1.78 electrons, and the two across it 1.92 each on average; Cl2's p orbital along the axis of Vzz holds 1.76 electrons, and the two across it 1.91 each on average. These counts move charge from anions to cations, so they compare only between sites with like neighbours, and to about 0.03 electron. In our tests an imbalance of under 0.2 electron followed the gradient poorly.", "The remaining notes are on the crystal's structure and ground state.", "The magnetic order is undecided, since the lowest states are too close to rank with confidence.", "The gap depends on the order: in r²SCAN+U+rVV10 and on the same k-points, another state, with opposed spins and no net moment, has a gap that is 0.20 eV wider."]}, "run_times": {"this_property": ["r²SCAN+U+rVV10 single point with electric field gradients (10 atoms, 196 k-points, spin-polarised): 52 s on 16 vCPUs (Intel Xeon).", "r²SCAN+U+rVV10 single point (10 atoms, 196 k-points, spin-polarised): 39 s on 16 vCPUs (Intel Xeon).", "Together these used 24 vCPU-minutes."]}}